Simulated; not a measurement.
{"formula": "Tb", "space_group": "P6_3/mmc", "property": "the elastic constants, and the bulk, shear and Young's moduli", "method": {"name": "small strains, starting from the crystal as relaxed in revPBE", "program": "our DFT code", "run_in": "revPBE", "as_run": ["Our DFT code strained the relaxed crystal, in revPBE."], "in_general": "The cell is strained slightly along each independent direction, its atoms are relaxed, and the elastic constants are read from the stresses, in the ground state's own method and magnetic order. The moduli are Hill's means for a dense polycrystal at 0 K. They say how a perfect crystal gives at first, and nothing of when it yields or breaks. Our DFT code, VASP or ABINIT gives the forces and stresses, and our own scripts fit the constants to them. Outside our DFT code they also relax the atoms, and they correct VASP's stress for its cutoff.", "caveats": ["Our PAW files hold the 4f electrons of Tb in the core, as those of a trivalent ion, so its 4f moments and levels are left out unless a method treats that shell by name."]}, "notes": ["Our DFT code strained the relaxed crystal, in revPBE."], "structure": {"cell": {"a": 3.679, "c": 5.729}, "sites": [["Tb", "2c", "1/3", "2/3", 0.25]], "relaxed_in": "revPBE", "starting_structure": "a measured one from the Crystallography Open Database"}, "values": {"bulk_modulus_in_GPa": 37, "shear_modulus_in_GPa": 23, "Young's_modulus_in_GPa": 58}, "notes_on_the_results": {"notes": ["Elastic constants in GPa (atoms relaxed under strains of about 2%, x along a and y in the plane of a and b): C₁₁ = 65.0, C₁₂ = 18.4, C₁₃ = 22.2, C₃₃ = 77.2, C₄₄ = 22.8.", "A polycrystal, by Hill's mean: bulk modulus 36.8 GPa, shear modulus 23.4 GPa, Young's modulus 57.9 GPa, Poisson's ratio 0.24."]}, "run_times": {"this_calculation": ["Our DFT code, revPBE relaxation in a fixed cell for the elastic constants, 2 runs (2 atoms, 6,776 k-points, 1 step): 7 to 8 s each on 4 vCPUs (Intel Xeon).", "Our DFT code, revPBE relaxation in a fixed cell for the elastic constants, 2 runs (2 atoms, 6,776 k-points, 3 steps): 14 to 18 s each on 16 vCPUs (AMD EPYC).", "Together these used 9.5 vCPU-minutes."]}}